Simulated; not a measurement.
{"formula": "La2CoZnN", "space_group": "P4/mmm", "property": "electric field gradients and quadrupole couplings", "method": {"name": "r²SCAN", "program": "dft", "known_error": "In our tests on 74 crystals, none a known magnet or with a U, 83 quadrupole couplings lay typically 10% from the measured ones, but small ones can be far off, and in four salts with nearly degenerate d orbitals Fe's Mössbauer splittings were mostly 1.6 to 3 times too large."}, "notes": ["The gradients are for atoms at rest. Vzz is the tensor's principal value of largest size. A coupling is the size of eQVzz/h, for the isotope's tabulated quadrupole moment Q (Stone, IAEA, INDC(NDS)-0833, 2021).", "The gradients are those of the magnetic state, whose order, uneven filling of the orbitals or slight distortion can give a site a gradient or an asymmetry that the structure's symmetry forbids. Where it makes a site's atoms differ, the largest is given. An NQR line leaves out the hyperfine field of that order, which would split it.", "The remaining notes are on the crystal's structure and ground state.", "r²SCAN can give a metal moments that are too large, or that the real one lacks, and can choose the wrong order.", "r²SCAN puts the magnetic metals Cr, Fe and Co too low in energy beside many of their compounds, so this crystal's energy above the hull may be too high."], "caution": "Some of these results are doubtful; see the notes after them.", "values": {"sites": {"La": {"Vzz_1e21_V_per_m2": -24.5, "asymmetry": 0.04, "isotope": "139La", "quadrupole_coupling_size_MHz": 122, "highest_NQR_line_MHz": 26.2}, "Co": {"Vzz_1e21_V_per_m2": -8.29, "asymmetry": 0.0, "Vzz_axis": "along c (towards a neighbouring N)", "isotope": "59Co", "quadrupole_coupling_size_MHz": 84.2, "highest_NQR_line_MHz": 18.0}, "Zn": {"Vzz_1e21_V_per_m2": null}, "N": {"Vzz_1e21_V_per_m2": 0.27, "asymmetry": 0.0, "isotope": "14N", "quadrupole_coupling_size_MHz": 0.135, "highest_NQR_line_MHz": 0.101}}}, "structure": {"cell": {"a": 5.272, "c": 3.672}, "sites": [["La", "2e", 0, 0.5, 0.5], ["Co", "1a", 0, 0, 0], ["Zn", "1c", 0.5, 0.5, 0], ["N", "1b", 0, 0, 0.5]], "relaxed_in": "r²SCAN", "starting_structure": "a calculated one from the Alexandria database"}, "ground_state": {"method": "r²SCAN", "program": "dft", "energy_above_hull_meV_per_atom": 111, "magnetic_order": "ferromagnetic"}, "notes_on_the_results": {"notes": ["In 10²¹ V/m², Vzz comes out as −0.13 (asymmetry 0.00) at Zn. That isn't given as a value, since it changes much with the k-points.", "By Löwdin's projections, Co's d orbitals hold 7.63 electrons, and dxy + dx²−y² − (dxz + dyz)/2 − dz² is +0.40, with z along the axis of Vzz. These counts move charge from anions to cations, so they compare only between sites with like neighbours, and to about 0.03 electron. A positive imbalance makes Vzz more positive, but uneven p orbitals, which aren't counted, often outweigh it.", "At La and N, a coarser mesh of k-points may change the gradient by up to a quarter, or by 0.04 × 10²¹ V/m² where it is small."]}, "run_times": {"this_property": ["r²SCAN single point with electric field gradients (5 atoms, 3,872 k-points, spin-polarised): 50 s on 16 vCPUs (Intel Xeon).", "r²SCAN single point with electric field gradients (5 atoms, 1,782 k-points, spin-polarised): 48 s on 4 vCPUs (AMD EPYC).", "r²SCAN single point (5 atoms, 896 k-points, spin-polarised): 46 s on 4 vCPUs (AMD EPYC).", "Together these used 20 vCPU-minutes."]}}